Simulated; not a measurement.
{"formula": "Sc3SiSe2", "space_group": "C2/c", "property": "surface energy and work function", "of": {"face": "(1 1 0)", "terminations": ["Sc, with Se at 0.32 Å beneath it as cut", "Se, with Sc at 0.46 Å beneath it as cut"]}, "method": {"name": "r²SCAN on a slab", "program": "dft", "known_error": "In our r²SCAN tests, work functions were 0.2 eV too low on average and up to 0.7 (37 faces of 16 crystals), and five elements' mean surface energies within 21% of measurement; compounds' are untested."}, "notes": ["The surface stress is rough: in our test on one face of a metal, it went from 0.8 to 1.9 N/m with the mesh and the thickness.", "The cut breaks 18.1 Sc–Se (2.73 to 2.84 Å) and 2.3 Sc–Si (2.70 Å) bonds per nm², for the two new faces together.", "The slab's two sides differ, so its energy and stress are their means, and any pair of numbers is in the order of the terminations.", "The slab is bare and stoichiometric. A learned potential (PET-OMat) chose its cut and starting positions, from which r²SCAN relaxed it, with its middle held. A reconstruction may have been missed, and no other thickness was tried."], "structure": {"cell": {"a": 6.743, "b": 11.587, "c": 6.688, "beta": 109.72}, "sites": [["Sc", "4c", 0.25, 0.25, 0], ["Sc", "8f", 0.2329, 0.0778, 0.4995], ["Si", "4e", 0, 0.9133, 0.25], ["Se", "4e", 0, 0.2538, 0.25], ["Se", "4e", 0, 0.5826, 0.25]], "relaxed_in": "r²SCAN", "starting_structure": "a calculated one from the Alexandria database", "slab": {"atoms": 24, "thickness_A": 11.1, "surface_cell": {"a": 6.69, "b": 6.7, "gamma": 80.2}}}, "values": {"mean_surface_energy_J_per_m2": 1.03, "work_function_eV": [2.66, 4.01], "mean_tensile_surface_stress_averaged_over_directions_N_per_m": 0.4, "outer_atoms_move_out_from_slab_middle_A": [{"Sc": -0.22}, {"Se": 0.05}]}, "ground_state": {"method": "r²SCAN", "program": "dft", "energy_above_hull_meV_per_atom": 0, "magnetic_order": "none"}, "notes_on_the_results": {"notes": ["Another cut of this face gives 1.06 J/m², as the mean of its two sides.", "Another cut of this face gives 1.09 J/m²."]}, "run_times": {"this_property": ["The learned potential PET-OMat, first guess at the structure, which DFT may not use (12 atoms): 11 s on 4 vCPUs (AMD EPYC).", "The learned potential PET-OMat, screening and relaxations of candidate slabs, 3 runs (at most 112 atoms): from 33 s (1 face) to 4.0 min (17 faces) on 16 vCPUs (AMD EPYC), summing to 5.4 min.", "r²SCAN relaxation in a fixed cell, 5 runs (cell with vacuum): from 48 s (48 atoms, 20 k-points, 5 steps) to 92 s (48 atoms, 18 k-points, 4 steps) on 16 vCPUs (AMD EPYC), summing to 5.9 min.", "r²SCAN single point, 10 runs: from 43 s (12 atoms, 840 k-points) to 2.0 min (48 atoms, 45 k-points, cell with vacuum) on 16 vCPUs (AMD EPYC), summing to 12 min.", "Together these used 6.3 vCPU-hours.", "These runs were for 5 cuts of its faces together."]}}